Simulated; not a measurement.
{"material": "amorphous La₆₄Mg₂₉Si₇ oxide", "nominal_atomic_percent": {"La": 26.78, "Mg": 12.13, "O": 58.16, "Si": 2.93}, "how_its_cells_were_made": "The learned potential PET-MAD-S 1.6 cooled 6 melts of about 100 atoms (starting temperature 3700 to 4100 K) at 81 to 90 K/ps, with its pressure corrected to DFT's, to 45% of their starting temperature, and then to 300 K in a few ps. VASP, in r²SCAN+rVV10 without spin, then relaxed each glass's atoms and volume at 0 K. Springs kept the hot anions from pairing. So fast a quench leaves more disorder than a real glass has, and the composition may really crystallise or unmix.", "cell": "Number 5 of 6. One cell's values scatter about the glass's.", "atoms_in_the_cell": {"La": 26, "Mg": 12, "O": 57, "Si": 3}, "structure": {"method": "A learned potential's quench, last relaxed in r²SCAN+rVV10 by our DFT code.", "cubic_cell_side_angstrom": 11.485, "positions_angstrom": {"La": [[9.34, 4.35, 0.5], [2.64, 10.13, 5.67], [3.12, 11.21, 10.29], [8.57, 8.21, 9.38], [1.71, 6.34, 10.65], [6.17, 10.94, 8.15], [7.14, 2.25, 5.52], [0.15, 5.78, 2.94], [9.78, 7.87, 5.7], [0.8, 2.43, 5.17], [7.54, 2.56, 9.63], [3.87, 5.37, 5.03], [0.41, 9.68, 8.59], [7.54, 5.71, 3.61], [4.05, 7.87, 8.29], [6.83, 5.61, 7.29], [3.29, 8.21, 2.45], [6.26, 2.67, 1.71], [3.45, 0.6, 2.56], [3.98, 3.78, 8.61], [9.64, 0.08, 6.52], [5.87, 6.13, 11.04], [0.02, 2.57, 9.23], [6.18, 9.73, 0.35], [9.34, 0.04, 0.27], [11.4, 10.37, 3.23]], "Mg": [[9.66, 2.28, 3.26], [9.74, 4.2, 5.55], [4.21, 2.36, 4.96], [8.9, 8.16, 1.42], [0.18, 2.23, 1.46], [3.15, 1.11, 7.41], [3.45, 4.29, 2.32], [5.46, 11.17, 4.81], [7.96, 9.98, 3.84], [1.4, 4.87, 7.21], [10.29, 5.19, 8.3], [5.82, 8.44, 5.07]], "O": [[9.05, 6.51, 7.62], [6.17, 4.26, 9.05], [7.46, 1.33, 0.18], [2.33, 10.91, 7.93], [5.75, 6.54, 5.44], [10.95, 8.09, 10.38], [3.31, 5.65, 7.32], [0.74, 10.34, 10.98], [7.17, 4.25, 0.17], [5.12, 3.51, 6.21], [4.64, 1.17, 8.71], [1.24, 8.02, 0.95], [9.75, 10.0, 4.68], [2.22, 8.29, 9.48], [0.64, 5.14, 9.03], [9.38, 4.01, 9.54], [8.23, 3.42, 2.67], [10.46, 2.24, 11.38], [9.89, 5.82, 4.51], [2.18, 2.83, 7.11], [8.02, 10.0, 1.87], [2.62, 5.97, 2.78], [0.95, 8.23, 6.64], [10.47, 0.8, 2.28], [0.62, 0.19, 5.28], [1.89, 1.45, 0.97], [10.46, 9.35, 1.16], [5.37, 4.64, 2.96], [7.68, 7.67, 11.47], [1.41, 4.01, 0.59], [9.62, 2.18, 5.17], [2.24, 10.31, 3.24], [7.3, 11.21, 5.34], [2.4, 2.42, 10.1], [9.7, 9.4, 7.58], [11.07, 3.93, 6.92], [6.34, 7.29, 8.91], [7.79, 10.34, 9.98], [11.26, 3.42, 3.02], [4.96, 9.65, 3.72], [7.84, 4.43, 5.57], [7.73, 1.38, 7.62], [3.8, 5.75, 10.07], [3.92, 3.1, 0.79], [1.26, 5.75, 5.41], [2.83, 3.01, 3.81], [4.84, 9.85, 9.7], [10.91, 0.55, 8.47], [9.57, 6.3, 1.77], [0.47, 7.93, 4.13], [4.36, 11.2, 0.77], [5.02, 9.5, 6.6], [7.72, 8.07, 4.36], [2.98, 7.76, 5.04], [5.52, 1.45, 3.73], [3.85, 0.6, 5.63], [4.86, 7.83, 0.87]], "Si": [[1.42, 7.37, 5.34], [2.44, 2.8, 0.19], [0.17, 8.94, 0.12]]}}, "density": {"method": "The volume that VASP's r²SCAN+rVV10 gave after the learned potential's quench.", "known_error": "It was 4% from the measured density (root mean square) in 45 oxide glasses and dense films.", "g_per_cm3": 5.37}, "thermal_conductivity": {"method": "Calculated by the harmonic theory of Allen and Feldman, in r²SCAN+rVV10 without spin, by our plane-wave PAW DFT code. That relaxed the cell's atoms again at its volume, to 0.003 eV/Å, and found its force constants by perturbation theory, at 500 eV and Γ. They were interpolated to 4×4×4 wavevectors, with the long-ranged forces of the Born charges. A mode's diffusivity sums its couplings to the others by the heat flux, and we gave that sum's delta function a Gaussian's standard deviation of 0.95 meV, which is four spacings of the lower half of the modes. The modes have Bose–Einstein statistics, and the structure is frozen at every temperature. Anharmonicity, the long free paths of sound waves, any electrons' heat and a film's interfaces are left out.", "known_error": "It usually reads low, and it failed its check on films. For about 55 bulk oxide glasses at room temperature, it gave a median 0.8 of the measured value, and 0.65 to 1.1 for eight in ten. About a quarter of those were measured as diffusivities, which we multiplied by our own heat capacities. For 19 oxide and nitride films the median was 0.8 too, but that range was 0.5 to 1.6, and it predicted the changes between one laboratory's films no better than assuming none. In–Zn and In–Ga–Zn oxides read 0.45 to 0.75, and no oxide of Hf or Zr could be checked. Other temperatures are nearly unchecked, and the cold values can be much lower still, as Si₃N₄'s was at 100 K.", "cautions": ["Some of these results are doubtful; see the notes after them."], "at_300_k_w_per_m_k": 0.776, "along_x_y_and_z_at_300_k_w_per_m_k": [0.829, 0.736, 0.763], "by_temperature_w_per_m_k": {"100 K": 0.432, "150 K": 0.573, "200 K": 0.669, "250 K": 0.733, "300 K": 0.776, "400 K": 0.827, "500 K": 0.854, "600 K": 0.869}, "notes_on_the_results": {"cautions": ["In this cell, some interpolated modes away from Γ are imaginary, and are left out."]}}, "dielectric_response": {"method": "Perturbation theory in r²SCAN+rVV10 by our DFT code, on a shifted 2×2×2 mesh, with the ions' part from the harmonic modes at Γ. One soft mode can dominate that part in a cell.", "known_error": "These weren't themselves checked against measurements. In 356 oxide cells both constants were a median 2% above those of a method in VASP, whose static constant erred by about 25% against measured oxides. That one was 1.6 to 1.8 times too high for five of nine films with much La or Zr, and only 0.4 to 0.6 of the four highest measured constants, those of Nb₂O₅, SrTa₂O₆, LaLuO₃ and a bismuth borate.", "electronic_dielectric_constant": 3.84, "static_dielectric_constant": 23.6, "mean_born_charges_e": {"La": 3.98, "Mg": 1.95, "O": -2.39, "Si": 3.05}}, "run_times": ["r²SCAN+rVV10 relaxation, perturbation theory with a field and Allen–Feldman sums in our DFT code (98 atoms): 644 s on 16 vCPUs (AMD EPYC)."]}